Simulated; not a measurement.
{"formula": "Ra2CdB6O12", "space_group": "R-3", "property": "orbital make-up of the electronic states", "method": {"name": "r²SCAN, with Löwdin's projections of the states", "program": "our DFT code", "known_error": "In our tests on 61 crystals, our DFT code and VASP agreed within 0.05 eV on a centre and 1 point on a share nine times in ten, but another choice of orbitals often changes a share by 10 to 60% of itself, and typically moves a centre by 0.1 eV, or by 0.3 for an early metal's d and 0.7 for a metal's p."}, "notes": ["Our DFT code projects the states on free atoms' orbitals, made orthogonal by Löwdin's method, and our own script averages over energy, so counts and shares are approximate.", "A shell's centre is the mean energy of the middle 80% of its filled states, over all its element's atoms, and its marks are the means around their 10% and 90% points. Its count includes its share of the bonds, so a formally empty shell has one too.", "What a shell has below the lowest energy that is counted, as in the 2s bands of N, O and F, is left out, so its count can be short.", "In our tests against measurement (in arXiv:1505.05245 and arXiv:2007.11150), r²SCAN put the d states of Zn and Cd 1.6 to 3.2 eV too high.", "Energies are from the valence-band top, and states are counted down to −12 eV, or −17 for Cd 4d. A shell may have gaps between its marks, so its centre is a mean and needn't be a level. Weight in a distant band can pull a mark far out, and the centre too.", "The shares of the highest filled and the lowest empty state are means over any states that are degenerate with them. Those within 0.3 eV can differ, since a flatter band nearby can outweigh that state.", "The empty d shell of Ra is projected on for the shares, and not for the counts.", "The d shell of Ra is wide enough to take in part of the neighbours' states, so its weight in the filled states can be too high.", "The values leave out spin–orbit coupling.", "The remaining notes are on the crystal's structure and ground state.", "Nearly all the compounds of Ra from which the hull is built are copies of like elements' compounds, so a missing competing phase is likelier than usual.", "The gap in r²SCAN is typically 20 to 30% too narrow, by our tests."], "caution": "Some of these results are doubtful; see the notes after them.", "values": {"filled_shells": {"Cd 4d": {"electrons_per_atom": 10.0, "centre_eV": -5.59, "lower_mark_eV": -6.0, "upper_mark_eV": -3.7}, "B 2p": {"electrons_per_atom": 1.1, "centre_eV": -5.0, "lower_mark_eV": -7.9, "upper_mark_eV": -2.0}, "O 2p": {"electrons_per_atom": 5.0, "centre_eV": -2.97, "lower_mark_eV": -7.4, "upper_mark_eV": -0.6}}, "shares_within_0.3_eV_of_the_valence_band_top_percent": {"O 2p": 88, "Cd 4d": 6, "Ra 6d": 2, "B 2p": 1, "the rest": 3}, "shares_within_0.3_eV_of_the_conduction_band_bottom_percent": {"O 2p": 5, "Ra 6d": 2, "B 2p": 1, "the rest": 93}, "shares_of_the_highest_filled_state_percent": {"O 2p": 89, "Cd 4d": 6, "Ra 6d": 1, "B 2p": 1, "the rest": 3}, "shares_of_the_lowest_empty_state_percent": {"O 2p": 3, "Ra 6d": 1, "B 2p": 1, "the rest": 95}}, "structure": {"cell": {"a": 7.268, "c": 17.393}, "sites": [["Ra", "6c", 0, 0, 0.2121], ["Cd", "3a", 0, 0, 0], ["B", "18f", 0.0511, 0.2172, 0.5868], ["O", "18f", 0.009, 0.7578, 0.0845], ["O", "18f", 0.0484, 0.2089, 0.4113]], "relaxed_in": "r²SCAN", "starting_structure": "a guess, made by putting other elements into another crystal's structure, with its cell estimated from like compounds, by learned potentials and a fit to DFT's volumes"}, "ground_state": {"method": "r²SCAN", "program": "our DFT code", "energy_above_hull_meV_per_atom": 0, "magnetic_order": "none"}, "notes_on_the_results": {"notes": ["The rest of the states lies in shells that aren't named, such as most elements' outer s, or in no orbital, as between the atoms. At the conduction-band bottom it is so large that the named shells are a poor description. Most metals' empty p shells aren't projected on, so their neighbours' counts and shares take in part of that weight."]}, "run_times": {"this_property": ["Our DFT code, r²SCAN single point with density of states, 2 runs (21 atoms, 5×5×5 k-mesh, 10×10×10 k-mesh for the density of states): 17 to 68 s each on 16 vCPUs.", "Of these, the runs added for the analysis of the shells (methods run: r²SCAN) used 4.5 vCPU-minutes.", "Of these, the runs added for the analysis of the band edges (methods run: r²SCAN) used 18 vCPU-minutes.", "A calculation may also rest on runs that weren't added for it."]}}